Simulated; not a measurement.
{"material": "amorphous SiO₂/largely crystalline HfO₂ with an oxide layer of 50% Hg and 50% Yb", "family": "dipole layers between amorphous silica and largely crystalline hafnia", "design": {"dopant": "Yb", "codopant": "Hg", "share": 50}, "added_cations_1e14_per_cm2": {"Hg": 3.63, "Yb": 3.63}, "method": "Learned potentials made this structure. NEP89 quenched the two films, and PET-MAD relaxed them, and then, with every mass set to 25 u, melted the middle of the stack at 5000 K, held it at 3200 K for 4.5 ps, cooled it to 1400 K in 9 ps and then to 100 K, and relaxed it. r²SCAN in VASP at 420 eV (PAW, Γ point, dipole correction) then relaxed it for up to 12 steps, towards 0.12 eV/Å. Atoms tagged 0 stayed where the potentials put them, and those tagged 2 moved as one body. A threshold shift is the vacuum step of a blank, which is the same stack with a layer of HfO₂, less this stack's. The learned potential is poor for open 4f shells, so it melted Lu in place of Yb, and only the DFT relaxation tells the two apart. There Yb is trivalent, with its 4f electrons held in the core, so their levels are left out of the gap. Our DFT code has no PAW file of Eu, Gd or Yb with 4f in the core, so VASP calculated these cells. The undoped ones are our DFT code's.", "check_against_measurements": "This method missed its check: for six elements, differences between mean shifts were 0.32 V off, where 0.25 was allowed and predicting no change gives 0.44. That supports a large change's direction, and not its size. The other quantities are unchecked. No measured shift was compared for Hg. No measured shift was compared for Yb.", "limits": "There is no silicon channel, gate metal or fixed charge, and the layer was put at the interface by hand. The potentials have no explicit long-range electrostatics. PET-MAD's energies favour large dipoles more than r²SCAN's do, so it probably exaggerates differences between layers. The slab's free faces can set its gap. The melt's height is fixed by an assumed volume for each oxide, which the added thickness mostly repeats.", "note": "This is one small glass. Its step scatters from glass to glass by 0.6 to 1.2 V, depending on the layer, so only the mean of many is a prediction. A state's shares are of its weight inside VASP's PAW spheres, and another division would give other shares.", "zero_of_the_shifts": "The blank only adds HfO₂ to HfO₂, which should shift nothing, yet its vacuum step lies 0.26 ± 0.05 V from that of the stack with no layer, for an unknown cause. So the zero of these shifts is unsure by about that much, and those from the blank were mostly more negative than the measured ones.", "r2SCAN": {"vacuum_step_hafnia_less_silica_eV": -1.756, "slab_gap_eV": 1.307, "highest_filled_state_shares": {"Si": 0.0, "O": 0.74, "Hf": 0.03, "Hg": 0.21, "Yb": 0.02}, "lowest_empty_state_shares": {"Si": 0.0, "O": 0.45, "Hf": 0.05, "Hg": 0.49, "Yb": 0.01}, "threshold_shift_V": 0.229, "largest_force_left_eV_per_angstrom": 0.565, "dopants": {"Hg": {"effective_coordination_number": 3.84, "oxygen_bond_angstrom": 2.244, "share_of_its_oxygens_on_Si": 0.5, "share_of_its_oxygens_on_Hf": 0.67}, "Yb": {"effective_coordination_number": 6.2, "oxygen_bond_angstrom": 2.263, "share_of_its_oxygens_on_Si": 0.17, "share_of_its_oxygens_on_Hf": 0.91}}, "Si_O_Si_bridges": 42, "oxygens_on_one_Si": 12, "O_O_bonds": 0}, "structure_from_the_learned_potentials": {"cell_angstrom": [10.5, 10.5, 29.0], "elements": "Si Si O O Si O Si O Si Si O O O O O O Si O O Si O O Si O O O O O Si O O O O Si O O Si Si O O Si O Si Si O O Si Si O O O O O O Si O O O O O O O Si O O Si O Si Si O O Si O O O Hf Hf O Hf Hf O Hf Hf O O O O O O Hf O O O O O O O O O Hf Hf O O O Hf Hf O O O Hf O O O O Hf O Hf O O Hf Hf O Hf Hf Hf Hf O O O O O Hf O Hf O O O O O Hf O O O Hf Hg Yb Yb O O Hg O Hg Hg O Yb O O O Yb O O O", "tags": "101011110001111000100001101100000001100111100011101010011100011000010001112212221112122122111221222121121112122221211122121121211122221121211122111111111111111111", "positions_angstrom": [[9.058, 6.949, 15.841], [3.743, 7.962, 6.253], [7.728, 9.974, 12.149], [6.683, 7.696, 8.148], [6.948, 5.493, 14.471], [1.246, 7.766, 9.616], [6.119, 9.826, 12.379], [2.709, 5.616, 9.293], [7.82, 4.75, 7.306], [2.595, 2.684, 7.583], [5.491, 1.182, 6.42], [0.187, 1.578, 10.959], [5.764, 8.248, 12.669], [3.468, 2.993, 12.615], [5.572, 10.089, 10.84], [7.615, 5.301, 8.825], [2.109, 6.927, 8.563], [10.08, 1.79, 8.419], [6.099, 6.718, 10.549], [6.416, 6.373, 9.033], [4.412, 10.348, 8.382], [3.906, 3.559, 7.902], [4.159, 0.345, 6.845], [6.05, 2.659, 12.208], [5.792, 0.175, 13.714], [9.396, 4.462, 7.143], [6.348, 5.698, 12.958], [4.203, 1.635, 10.499], [6.806, 7.455, 6.536], [1.114, 6.364, 7.431], [6.284, 1.548, 8.916], [2.072, 2.208, 9.019], [2.573, 7.153, 5.401], [4.028, 4.717, 9.023], [5.128, 5.672, 8.37], [1.378, 1.48, 13.224], [0.053, 8.839, 9.387], [6.64, 1.864, 7.351], [7.368, 5.939, 6.281], [0.078, 6.38, 15.456], [10.474, 2.01, 12.531], [8.146, 6.598, 14.54], [8.887, 8.843, 12.095], [9.496, 8.738, 6.608], [3.752, 9.564, 5.953], [1.523, 3.654, 6.909], [2.674, 2.312, 13.856], [0.732, 1.342, 9.46], [4.522, 4.159, 10.46], [0.493, 5.216, 5.213], [5.77, 5.95, 15.519], [6.892, 3.44, 7.074], [8.161, 1.052, 15.842], [9.544, 8.254, 8.17], [1.056, 6.641, 5.839], [9.747, 9.025, 10.745], [9.765, 9.024, 13.428], [0.867, 10.24, 9.156], [3.296, 7.754, 7.818], [2.926, 1.389, 6.692], [8.011, 1.134, 6.953], [8.173, 7.394, 11.948], [6.603, 6.993, 12.048], [10.473, 7.84, 5.656], [5.292, 7.533, 5.921], [9.605, 1.288, 6.925], [10.063, 10.273, 6.543], [5.135, 0.624, 9.664], [0.107, 3.94, 6.205], [7.954, 8.522, 6.066], [10.096, 2.412, 5.817], [4.648, 2.876, 11.483], [5.942, 9.296, 19.968], [5.829, 0.526, 17.951], [2.009, 4.045, 21.97], [8.729, 0.544, 23.352], [7.245, 5.871, 18.54], [4.727, 7.55, 21.776], [3.482, 0.546, 23.361], [6.143, 2.296, 22.251], [3.365, 9.429, 19.668], [4.557, 0.574, 19.59], [7.007, 9.236, 18.105], [9.98, 4.048, 21.765], [0.736, 10.097, 15.791], [9.978, 0.547, 21.769], [4.778, 2.299, 23.728], [8.87, 2.557, 19.042], [4.728, 0.55, 21.773], [0.896, 5.796, 22.251], [0.827, 3.96, 18.062], [5.984, 9.139, 16.275], [3.126, 6.072, 15.943], [9.977, 7.547, 21.766], [2.008, 7.548, 21.971], [8.191, 7.86, 18.966], [10.026, 2.299, 23.726], [7.586, 9.297, 23.775], [7.586, 5.792, 23.78], [4.775, 0.337, 15.928], [6.143, 9.296, 22.253], [7.495, 4.014, 14.69], [8.392, 0.093, 18.49], [2.335, 2.296, 23.787], [9.455, 10.203, 15.082], [9.93, 0.698, 19.583], [0.709, 7.567, 18.007], [2.336, 9.297, 23.786], [5.79, 7.334, 18.074], [3.48, 7.546, 23.363], [7.258, 0.546, 21.96], [4.728, 4.054, 21.776], [2.008, 0.546, 21.973], [3.474, 9.139, 15.86], [0.895, 2.296, 22.255], [5.88, 2.263, 20.126], [2.104, 2.342, 18.358], [5.933, 5.814, 20.182], [10.027, 9.292, 23.726], [8.732, 7.543, 23.352], [10.08, 4.035, 19.64], [7.585, 2.294, 23.774], [10.043, 7.447, 19.6], [4.4, 7.59, 19.672], [0.894, 9.295, 22.254], [4.618, 7.512, 16.337], [7.258, 4.046, 21.961], [3.377, 0.836, 17.556], [8.769, 5.537, 19.738], [3.476, 3.87, 17.919], [7.255, 7.544, 21.968], [3.48, 4.046, 23.362], [10.027, 5.794, 23.723], [8.731, 4.044, 23.35], [0.728, 2.329, 20.168], [2.261, 3.425, 14.934], [4.778, 5.797, 23.737], [6.302, 4.108, 18.17], [2.335, 5.797, 23.782], [4.737, 4.011, 19.58], [3.34, 7.648, 17.916], [0.243, 9.321, 20.111], [4.78, 9.299, 23.732], [6.141, 5.794, 22.259], [4.338, 3.989, 15.741], [1.949, 9.429, 17.565], [7.294, 2.079, 17.589], [10.424, 3.622, 12.55], [8.502, 5.986, 17.003], [2.075, 7.242, 14.381], [3.42, 1.052, 14.555], [10.475, 4.824, 14.129], [2.014, 9.754, 13.787], [3.372, 2.256, 19.876], [7.123, 2.057, 13.962], [8.857, 8.537, 16.16], [5.696, 2.173, 15.791], [0.754, 5.809, 20.12], [2.098, 5.792, 17.964], [9.299, 1.339, 13.426], [3.486, 5.772, 19.672], [0.815, 0.726, 18.196]]}, "structure_after_r2SCAN": {"cell_angstrom": [10.5, 10.5, 29.0], "elements": "Si Si O O Si O Si O Si Si O O O O O O Si O O Si O O Si O O O O O Si O O O O Si O O Si Si O O Si O Si Si O O Si Si O O O O O O Si O O O O O O O Si O O Si O Si Si O O Si O O O Hf Hf O Hf Hf O Hf Hf O O O O O O Hf O O O O O O O O O Hf Hf O O O Hf Hf O O O Hf O O O O Hf O Hf O O Hf Hf O Hf Hf Hf Hf O O O O O Hf O Hf O O O O O Hf O O O Hf Hg Yb Yb O O Hg O Hg Hg O Yb O O O Yb O O O", "tags": "101011110001111000100001101100000001100111100011101010011100011000010001112212221112122122111221222121121112122221211122121121211122221121211122111111111111111111", "positions_angstrom": [[9.225, 7.046, 15.401], [3.743, 7.962, 6.253], [7.798, 10.073, 12.264], [6.683, 7.696, 8.148], [7.215, 5.454, 14.176], [1.243, 7.753, 9.638], [6.168, 9.867, 12.325], [2.714, 5.617, 9.312], [7.82, 4.75, 7.306], [2.595, 2.684, 7.583], [5.491, 1.182, 6.42], [0.301, 1.325, 10.885], [5.843, 8.292, 12.684], [3.832, 3.162, 12.675], [5.682, 10.054, 10.774], [7.615, 5.301, 8.825], [2.109, 6.927, 8.563], [10.08, 1.79, 8.419], [6.005, 6.816, 10.501], [6.416, 6.373, 9.033], [4.412, 10.348, 8.382], [3.906, 3.559, 7.902], [4.159, 0.345, 6.845], [6.325, 2.652, 12.006], [5.74, 0.303, 13.569], [9.396, 4.462, 7.143], [6.452, 5.687, 12.752], [4.263, 1.599, 10.577], [6.806, 7.455, 6.536], [1.114, 6.364, 7.431], [6.284, 1.548, 8.916], [2.072, 2.208, 9.019], [2.573, 7.153, 5.401], [4.028, 4.717, 9.023], [5.128, 5.672, 8.37], [1.717, 1.628, 12.998], [0.086, 8.847, 9.322], [6.64, 1.864, 7.351], [7.368, 5.939, 6.281], [0.167, 6.625, 14.717], [10.728, 1.995, 12.345], [8.186, 6.774, 14.196], [8.942, 8.926, 11.981], [9.496, 8.738, 6.608], [3.752, 9.564, 5.953], [1.523, 3.654, 6.909], [2.848, 2.57, 13.808], [0.782, 1.264, 9.356], [4.619, 4.149, 10.413], [0.493, 5.216, 5.213], [6.116, 5.811, 15.337], [6.892, 3.44, 7.074], [8.404, 0.94, 15.638], [9.544, 8.254, 8.17], [1.056, 6.641, 5.839], [9.756, 9.198, 10.635], [9.909, 9.022, 13.267], [0.953, 10.189, 8.973], [3.296, 7.754, 7.818], [2.926, 1.389, 6.692], [8.011, 1.134, 6.953], [8.174, 7.522, 11.713], [6.631, 7.062, 11.938], [10.473, 7.84, 5.656], [5.292, 7.533, 5.921], [9.605, 1.288, 6.925], [10.063, 10.273, 6.543], [5.156, 0.613, 9.648], [0.107, 3.94, 6.205], [7.954, 8.522, 6.066], [10.096, 2.412, 5.817], [4.857, 2.894, 11.42], [6.479, 9.289, 19.524], [6.281, 0.488, 17.55], [2.649, 4.067, 21.517], [9.368, 0.566, 22.899], [7.759, 5.92, 18.141], [5.367, 7.572, 21.323], [4.122, 0.568, 22.908], [6.782, 2.318, 21.798], [3.868, 9.409, 19.447], [5.101, 0.555, 19.237], [7.554, 9.252, 17.586], [10.619, 4.07, 21.312], [1.086, 9.902, 15.545], [10.618, 0.569, 21.316], [5.418, 2.321, 23.275], [9.431, 2.585, 18.697], [5.367, 0.572, 21.32], [1.535, 5.818, 21.798], [1.391, 3.97, 17.688], [6.27, 9.186, 15.877], [3.535, 6.131, 15.666], [10.616, 7.569, 21.313], [2.648, 7.57, 21.518], [8.717, 7.879, 18.541], [10.666, 2.321, 23.272], [8.226, 9.319, 23.322], [8.225, 5.814, 23.327], [5.15, 0.446, 15.667], [6.782, 9.318, 21.8], [7.948, 4.045, 14.278], [8.825, 0.124, 18.248], [2.975, 2.318, 23.334], [9.783, 10.249, 14.856], [10.415, 0.772, 19.187], [1.2, 7.488, 17.562], [2.976, 9.319, 23.333], [6.341, 7.372, 17.623], [4.12, 7.568, 22.91], [7.897, 0.568, 21.507], [5.368, 4.076, 21.323], [2.647, 0.568, 21.52], [3.876, 9.052, 15.093], [1.535, 2.318, 21.802], [6.503, 2.238, 19.61], [2.623, 2.346, 18.026], [6.533, 5.86, 19.762], [10.667, 9.314, 23.273], [9.371, 7.565, 22.899], [10.652, 4.066, 19.24], [8.224, 2.316, 23.321], [10.542, 7.423, 19.183], [5.019, 7.643, 19.272], [1.534, 9.317, 21.801], [5.089, 7.521, 15.933], [7.898, 4.068, 21.508], [3.815, 0.678, 17.359], [9.362, 5.574, 19.244], [4.0, 3.839, 17.566], [7.894, 7.566, 21.515], [4.12, 4.068, 22.909], [10.666, 5.816, 23.27], [9.37, 4.066, 22.897], [1.321, 2.354, 19.737], [2.23, 3.74, 14.697], [5.417, 5.819, 23.284], [6.829, 4.145, 17.813], [2.974, 5.819, 23.329], [5.293, 4.025, 19.188], [3.888, 7.811, 17.52], [0.896, 9.34, 19.52], [5.419, 9.321, 23.279], [6.78, 5.816, 21.806], [4.634, 4.032, 15.371], [2.321, 9.429, 17.752], [7.694, 2.097, 17.476], [10.554, 3.575, 12.138], [8.914, 5.963, 16.524], [2.025, 7.627, 15.082], [3.55, 1.436, 14.747], [10.708, 4.89, 13.633], [2.448, 10.107, 13.666], [3.963, 2.266, 19.504], [7.426, 2.056, 13.724], [9.037, 8.599, 15.908], [6.082, 2.246, 15.518], [1.341, 5.835, 19.678], [2.676, 5.762, 17.71], [9.655, 1.337, 13.364], [4.128, 5.814, 19.252], [1.234, 0.842, 17.748]]}, "run_times": ["melt and quench of 2 cells with the learned potential PET-MAD, 64 runs (162 atoms): 2,066 to 5,110 s each on 4 vCPUs (AMD EPYC, Intel Xeon).", "r²SCAN relaxation in VASP, 114 runs (162 atoms): 1,235 to 19,064 s each on 16 vCPUs (AMD EPYC, Intel Xeon).", "HSE06 single point in VASP, 3 runs (162 atoms): 1,603 to 1,974 s each on 16 vCPUs (AMD EPYC)."]}